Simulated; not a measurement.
{"formula": "CsPuVI6", "space_group": "P312", "property": "magnetic ground state among collinear orders", "method": {"name": "r²SCAN+U (U = 1 eV on Pu and 1 eV on V)", "program": "dft", "known_error": "On oxides and halides with a U in our tests, it told rightly whether a magnet has a net moment or is an antiferromagnet in 158 of 184, missed measured ordered moments by 0.3 μB on average, and gave an order to 10 of 11 that really have none."}, "notes": ["The moments are spins alone, and a site's is that within a sphere whose radius is about 0.4 of its atom's shortest bond.", "The values with spin–orbit coupling rest on a further run, with no atom moved and the spins started along c. All the others leave it out. A small change in an actinide's spin doesn't show that the coupling matters little.", "The moments on plutonium are the spins alone, without the orbital moment, which opposes the spin and is usually as large or larger. The real moments on plutonium, and their order, may be quite different, or they may vanish. With five 5f electrons plutonium's real moment is about 1 μB at most, and with six it is zero, so a larger spin here doesn't mean a larger real moment.", "In our tests on five chlorides and bromides, the gap in r²SCAN with a U was up to 1.5 eV too narrow."], "caution": "Some of these results are doubtful; see the notes after them.", "structure": {"cell": {"a": 7.72, "c": 8.786}, "sites": [["Cs", "1a", 0, 0, 0], ["Pu", "1d", "1/3", "2/3", 0.5], ["V", "1f", "2/3", "1/3", 0.5], ["I", "6l", 0.3711, 0.0216, 0.6939]], "relaxed_in": "r²SCAN+U (U = 1 eV on Pu and 1 eV on V)", "starting_structure": "a calculated one from the Alexandria database"}, "values": {"magnetic_order": "ferromagnetic", "kind_of_order_is_decided_in_this_method": false, "net_moment_μB_per_formula_unit": 8.0, "magnetisation_T": 0.21, "site_moments_μB": {"Pu": 4.94, "V": 2.72, "I": -0.03}, "with_spin_orbit": {"sizes_of_spin_moments_μB": {"Pu": 4.77, "V": 2.72}, "net_spin_moment_μB_per_formula_unit": 7.86}, "without_it_on_the_same_k_points": {"sizes_of_spin_moments_μB": {"Pu": 4.94, "V": 2.72}, "net_spin_moment_μB_per_formula_unit": 8.0}, "list_of_orders": [{"order": "parallel spins", "energy_meV_per_magnetic_atom": 0}, {"order": "spins opposed in none of the Pu–V pairs at 4.44 Å, none at 4.47 Å and all of the Pu–Pu pairs at 8.79 Å", "energy_meV_per_magnetic_atom": 0.0}, {"order": "spins opposed in none of the Pu–V pairs at 4.44 Å, half at 4.47 Å and all of the Pu–Pu pairs at 8.79 Å", "energy_meV_per_magnetic_atom": 2.0}, {"order": "spins opposed in all of the Pu–V pairs at 4.44 Å, none at 4.47 Å and none of the Pu–Pu pairs at 8.79 Å", "energy_meV_per_magnetic_atom": 3.5}, {"order": "Pu opposed to V (spins opposed in all of the Pu–V pairs at 4.44 Å, all at 4.47 Å and none of the Pu–Pu pairs at 8.79 Å)", "energy_meV_per_magnetic_atom": 6.9}]}, "ground_state": {"method": "r²SCAN+U", "program": "dft", "energy_above_hull_meV_per_atom": 31}, "notes_on_the_results": {"notes": ["By their coarse meshes of k-points, the list's energies can be several meV off.", "The magnetic order is undecided, since the lowest states are too close to rank with confidence. One of them has opposed spins and no net moment, and the values are for another.", "This is the lowest state found from 12 collinear starts. The list's distances and energies, per Pu or V atom, are from rougher runs with fewer k-points, on the structure relaxed from parallel spins. With the full k-points, and relaxed only where that promised a gain, the best other state lies within 0.1 meV per Pu or V atom of it. In the rougher runs, an opposed order at +2.0 meV per Pu or V atom has a gap in r²SCAN+U that is 0.06 eV wider than parallel spins'. The list leaves out further states, from +2.0 up.", "An order of the f orbitals shifts atoms by up to 0.02 Å, which is averaged out in the structure that is given.", "The electrons with a U may settle in several states, and this is the lowest that a search found in this cell. The orbitals with a U have less symmetry than the starting structure, and the atoms were free to follow. A run that starts from free atoms' orbitals, with high parallel spins, ends instead in another insulating state. That lies 11 meV per atom above the lowest state that a search of the orbitals finds, with both on a starting guess that a learned potential had relaxed and DFT hadn't."]}}